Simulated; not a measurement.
{"film": "amorphous In–Zn oxide (In:Zn = 1:3)", "defect": "an oxygen vacancy", "method": "Plane-wave PAW DFT in VASP 6.6.1, with the potentials In_d, Ga_d_GW, Zn, O and H, at 450 eV, in a periodic amorphous cell of about 72 metal atoms, made self-consistent at the one k-point (¼, ¼, ¼). Each run begins with a rough one in PBEsol, which in a charged cell gives a BRMIX warning, as it starts from neutral atoms. Every run is a single point at a structure that r²SCAN relaxed in our DFT code, in a cell that a learned potential had quenched. A defect's structure is a minimum from a search about one site. It needn't be the lowest there, nor its charge the stable one. The cell has one defect for about 100 O, and a uniform background cancels any charge. Its O are matched to the perfect film's by the least movement, which also names any vacant site, and a distance from the defect is from the nearest of that site and its H. r²SCAN and LAK are meta-GGAs, and HSE06 is a screened hybrid. A quadrupole coupling, as NMR sees it, is C_Q = eQV_zz/h, where V_zz is the largest principal value in size of the electric field gradient at the nucleus, with the atoms at rest and no spin. η is that tensor's asymmetry, from 0 to 1, and near 1 the sign of C_Q means little. Q is 2.85783 for ²H, −25.58 for ¹⁷O, 772 for ¹¹⁵In, 107 for ⁷¹Ga and 122 for ⁶⁷Zn, in mb (Pyykkö, Mol. Phys. 116, 1328, 2018), the last good to 8%. The cores are frozen, so their polarisation is left out. The atoms described are any H, any hydroxyl's O, the nearest metal to any H on metal and, where electrons are trapped, the nearby metal or pair of metals whose spheres gain most s electrons in r²SCAN. Beside an H, those must also match the metals that hold the electrons in our DFT code. If that leaves no O or no metal, the most changed one is added, which is that within 4 Å whose 1s level the defect moves most, up or down. In, Ga and Zn count as bonded to O within 2.65, 2.35 and 2.5 Å, and to H within 2.45, 2.2 and 2.25, and H to O within 1.3.", "film's_making": "The film is modelled by 7 cubic, periodic and stoichiometric cells of 153 atoms, with no surface and no hydrogen of their own. A learned potential cooled each from a melt, at 30 K/ps from 1,900 to 700 K, at no pressure. Most compositions were cooled more slowly, but those like this one then tend to crystallise. 3 more of this film's cells were dropped for beginning to crystallise. r²SCAN relaxed the cells to zero pressure, though a cube keeps a shear stress of about 1 GPa, and aged them: it put a vacancy (neutral, and +2) or a proton at each O, or a hydride beside each metal atom, relaxed, undid that and relaxed again, and kept any form that was over 0.04 eV lower with no O–O or metal–metal bond. A wider search can still find lower ones. A sputtered or ALD film isn't made so, and its structure may differ.", "known_errors": "Against PySCF's r²SCAN with all electrons in 11 small molecules, the gradients at In, Ga and Zn were on average 10 to 12% too small with the usual potentials, and 2 to 4% with semicore ones, which free the next s and p shells. With either they were about 4% too small at O, and 3% too large at H. In four cells of amorphous InGaZnO₄, semicore potentials raised In's by 10%, Ga's by 9% and Zn's by 4%. No value here is corrected for that. In five defects' cells with the usual potentials, a cutoff of 600 eV or four k-points moved an element's in r²SCAN by under 1% on average. No larger cell was tried, and no second code has repeated a film.", "lab_check": "Against seven measured couplings of Zn, Ga and O in crystalline oxides and hydroxides, r²SCAN's median miss was 20%, which misses our bar of 15%, LAK's 20% and HSE06's 18%. r²SCAN's were 20 to 26% too small at three Ga, 43% at the one Zn, and up to 17% too large at three O. With semicore potentials, which we tried afterwards, its median miss was 18%. We found none at In or H, or in a film.", "series": "Quadrupole couplings: oxygen vacancies in amorphous In–Zn oxide (In:Zn = 1:3)", "cell": {"name": "cell 4, site 100", "atoms_with_no_defect": "In18 Zn54 O81", "side_Å": 12.36, "film's_density_g/cm³": 6.03}, "charge": "+2", "metals_about_the_vacant_site_in_the_perfect_film": "InZn3", "atoms_within_4_Å_of_the_defect_or_described_below,_by_their_numbers_in_this_cell,_xyz_in_Å": "the vacant site: 0.00 0.00 0.00; O 84: -1.16 1.43 0.44; Zn 18: 0.84 1.72 0.51; Zn 49: -2.12 -0.22 0.89; O 96: 1.56 -1.03 -1.57; In 10: 0.45 0.49 -2.47; Zn 63: 0.95 -2.48 -0.56; O 120: 1.71 1.80 -1.25; O 144: 0.78 1.47 2.54; O 91: -2.90 -0.58 -0.95; O 132: -0.26 -1.56 2.68; O 108: -1.18 1.86 -2.41; Zn 36: -1.21 2.03 2.35; Zn 68: 3.19 0.26 -1.10; O 131: -0.72 -3.24 -0.90; Zn 64: -2.35 0.15 -2.73; In 13: -2.40 2.64 -0.87; Zn 52: 0.61 -0.18 3.62; O 110: -0.77 -1.00 -3.46; O 76: -2.77 -1.99 1.43; O 134: 3.54 1.19 0.82; Zn 26: 1.49 -2.47 2.55; O 113: -2.66 0.81 2.70; O 89: 2.06 -3.23 0.77; In 17: -2.76 -2.72 -0.61; O 123: 1.21 3.65 0.93; Zn 37: 2.82 0.99 2.64", "about_this_form": ["A wider search in r²SCAN has since found a lower form at this site and charge."], "nuclei": [{"nucleus": "¹⁷O of atom 96", "is": "the most changed O within 4 Å", "neighbours_(and_how_many_O_each_metal_has)": "Zn at 1.87 Å (3 O), Zn at 2.06 Å (5 O), In at 2.09 Å (5 O), Zn at 2.13 Å (5 O)", "from_the_defect_Å": 2.45, "in_the_perfect_film": "Zn at 1.99 Å (5 O), Zn at 2.04 Å (4 O), Zn at 2.08 Å (4 O), In at 2.19 Å (6 O)", "moved_from_there_Å": 0.4, "in_the_perfect_film_in_r²SCAN": {"C_Q_MHz": 4.27, "η": 0.58}, "C_Q_MHz": {"r²SCAN": -2.33, "LAK": 2.25, "HSE06": -2.53}, "η": {"r²SCAN": 0.96, "LAK": 0.89, "HSE06": 0.86}}, {"nucleus": "⁶⁷Zn of atom 63", "is": "the most changed metal within 4 Å", "neighbours": "O at 1.87, 1.87 and 1.89 Å; nearest metal Zn at 3.10 Å", "from_the_defect_Å": 2.71, "in_the_perfect_film": "O at 1.94, 1.98, 1.99 and 2.08 Å; nearest metal Zn at 2.69 Å", "moved_from_there_Å": 0.89, "in_the_perfect_film_in_r²SCAN": {"C_Q_MHz": 19.8, "η": 0.45}, "C_Q_MHz": {"r²SCAN": 57.3, "LAK": 58.4, "HSE06": 57.7}, "η": {"r²SCAN": 0.04, "LAK": 0.04, "HSE06": 0.04}}], "other_atoms_within_4_Å": {"columns": "the atom (and its neighbours), its distance from the defect in Å, C_Q in MHz in the perfect film in r²SCAN, the same here in r²SCAN, LAK and HSE06, and η here in r²SCAN", "rows": ["O 84 (InZn3) 1.89 1.28 2.26 2.20 2.32 0.30", "Zn 18 (4 O, was 5 O) 1.98 14.3 21.9 22.4 22.4 0.82", "Zn 49 (4 O) 2.31 13.1 41.1 41.9 41.4 0.56", "In 10 (5 O, was 6 O) 2.56 130 304 300 321 0.46", "O 120 (In2Zn2, was In3Zn2) 2.78 1.05 2.53 2.44 2.63 0.11", "O 144 (InZn4) 3.04 1.28 1.14 1.07 1.16 0.72", "O 91 (In2Zn2) 3.10 1.55 1.29 1.22 1.38 0.58", "O 132 (InZn2) 3.11 3.68 2.89 2.59 -3.13 0.99", "O 108 (In2Zn2) 3.26 3.39 3.70 -3.45 3.91 0.91", "Zn 36 (4 O) 3.34 24.1 -24.6 -24.9 -25.8 0.97", "Zn 68 (5 O, was 4 O) 3.38 18.1 18.8 19.4 19.0 0.24", "O 131 (In2Zn2) 3.44 -0.97 -1.94 -1.75 -2.08 0.43", "Zn 64 (5 O, was 4 O) 3.61 -16.4 -13.1 -13.4 -13.7 0.62", "In 13 (5 O) 3.67 -158 217 214 228 0.60", "Zn 52 (4 O) 3.68 40.9 30.5 31.0 30.9 0.64", "O 110 (In3Zn) 3.68 3.44 3.58 3.46 3.77 0.65", "O 76 (In3Zn) 3.70 3.19 2.56 2.34 2.71 0.39", "O 134 (InZn3) 3.83 3.31 -1.05 -1.02 -1.18 0.88", "Zn 26 (4 O) 3.85 -12.8 15.4 15.6 15.8 0.95", "O 113 (Zn4, was InZn3) 3.88 -1.36 -3.04 -2.92 -3.11 0.33", "O 89 (InZn3) 3.91 2.33 0.83 0.73 0.90 0.70", "In 17 (6 O) 3.92 135 -124 -123 -130 0.86", "O 123 (In2Zn2) 3.95 3.01 -2.43 -2.22 -2.68 0.90", "Zn 37 (4 O) 3.99 -26.6 21.0 21.3 21.4 0.53"]}, "run_times": ["r²SCAN ground state, with core levels and field gradients, in VASP, 2 runs (152 to 153 atoms): 417 to 585 s each on 16 vCPUs (AMD EPYC).", "LAK ground state, with core levels and field gradients, in VASP (152 atoms): 445 s on 16 vCPUs (AMD EPYC).", "HSE06 ground state, with core levels and field gradients, in VASP (152 atoms): 2,291 s on 16 vCPUs (AMD EPYC)."]}